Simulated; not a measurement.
{"subject": "A step of wet etching: the Si–Br bond of SiH(SiH₃)₂–Br, attacked in water by HF, with 3 further water molecules", "context": "The cluster is a free molecule that stands for one site of silicon after a halogen's etch, with no lattice to hold it. The etchant is met in dilute HF. Clusters and etchants are crossed systematically, so this needn't be a workable etch, and one step's rate isn't a film's etch rate.", "cluster_smiles": "[SiH3][SiH:1]([SiH3])[Br:2]", "etchant_smiles": "[FH:3]", "numbered_atoms": "1 is the centre, 2 leaves it, and 3 or an atom like it attacks. Protons on N, O, S and halogens are free to move, so the names are of the starting forms.", "total_charge": 0, "method": {"search": "A learned potential (OrbMol-v2), with a correction for the solvent that we fitted to DFT, searched at random for the complexes, intermediates and saddles, with protons passing directly or by way of the other molecules. It kept only paths on which the named etchant breaks the named bond, though a water may bind the centre too, and which leave the cluster's other bonds whole. So an attack by another of the molecules, on another bond or on a capping group may be faster. Most of that search ran on a quicker network that we taught to copy the potential, which then refined the lowest. All structures are closed shells, so no path by way of radicals, or of the solid's own electrons and holes, was searched.", "structures_and_vibrations": "B3LYP-D4 in PySCF, in a C-PCM continuum of water with SMD's radii (but at least 2 Å for metals), then converged the lowest candidates, followed each saddle downhill to both its ends by relaxations in short steps, and gave the vibrations, by differences of its forces. Its basis is def2-SVP on H to F, and def2-TZVP on heavier atoms without the main groups' f functions, with diffuse functions on N, chalcogens and halogens. Every structure, vibration and energy here is from DFT or beyond. ", "energies": "Final energies are single points by PySCF, in the def2-TZVPD basis with density fitting, in SMD's continuum of water at 25 °C, with SMD18's radii for Br and I and at least 2 Å for each metal. Elements past Kr have def2's scalar-relativistic core potentials, and there is no other relativity, no spin–orbit coupling and no counterpoise correction. The second continuum is C-PCM, with 1.2 times the van der Waals radii (1.32 Å for H, and at least 2.4 Å for metals) and no surface tensions. The values in a vacuum are on the same structures. There most ions with two or more negative charges don't bind their last electrons, which only the basis holds in. CCSD(T) is a composite estimate of its basis limit in a vacuum, with ωB97M-V's solvation energy added: Hartree–Fock in quadruple zeta, MP2's correlation extrapolated from triple and quadruple zeta (both by PySCF), and Psi4's DLPNO-CCSD(T) less its local MP2 in triple zeta, with its normal cut-offs, but for a tight one on pairs and looser ones on triples. The bases are jun-cc-pV(n+d)Z for H, B to F and Al to Cl, cc-pwCVnZ for the d block, and aug-cc-pwCVnZ less its highest diffuse shell for the heavier p block, with core potentials from Cu on. The d block's outer cores and the heavier p block's d shells are correlated, and other cores are frozen. On 14 small reactions of ours, the local approximation was 0.014 eV (0.6% of their mean size) from canonical CCSD(T) on average, and at most 0.04 eV (3%), and bound every complex a little too weakly.", "charges_and_bond_orders": "Charges, Wiberg's bond orders (both in intrinsic atomic orbitals) and frontier levels are ωB97M-V's in SMD. Atoms are numbered by their lines in that point's own structure, and angles are in degrees.", "free_energies": "A free energy adds to each method's energy the zero-point and thermal terms of a rigid rotor and harmonic oscillator, with Grimme's free-rotor entropy for soft modes, at 1 mol/L. Each state is the lowest arrangement that was found for it, with no symmetry number or entropy of conformers, so values are for one bond. Changes of conformer and of hydrogen bonds, the moves of protons away from an intermediate's centre or within the reactants' and products' complexes, and a metal's uptake of water are all taken to be fast.", "barriers_and_rates": "The barrier is the largest rise in free energy along the path, from the separate reactants, their complex, or any intermediate that is reached before that rise's top. B3LYP-D4, with estimated thermal terms, judges which minima off the path are so reached. But where such a minimum seemed deep enough to raise the barrier, and its way in lay within about 30 kJ/mol of that top, ωB97M-V at 25 °C settles it for all methods. Every method's barrier is along the path that is lowest by ωB97M-V, which needn't be its own lowest. Rates are Eyring's, with no tunnelling or recrossing. The continuum is that of pure water at 25 °C at every temperature, which is a rough stand-in for a hot or concentrated bath, and its own entropy is counted in the energy. Bringing molecules together costs a gas's entropy here, so a barrier from the separate reactants probably grows too fast with temperature, by roughly 15 kJ/mol in 100 K, and these rates give no reliable activation energy."}, "known_errors": "These calculations missed their check against measurements, in every method. On 31 measured rates of molecules in water, ωB97M-V's barriers are 13 kJ/mol (17%) off on average, which is over a hundredfold in rate. It orders 49 of 53 clearly different pairs of molecules' rates rightly, but its differences are about as far off as the measured ones are large. Against 19 etch rates of Si, Ge and their compounds, each taken as one site's barrier, it's 27 kJ/mol (30%) off, and orders only 16 of 21 clear pairs rightly, so it doesn't predict selectivities. Its 22 activation energies are 30 kJ/mol (51%) too low on average. No molecule tested an oxidation, fluoride's attack on Si, or any bond of Si or Ge but Si–O, and nothing tested HfO₂, ZrO₂, a low-k film or any III–V compound but AlN. In our own tests, three new searches in place of the one, with an earlier and less thorough way of following them up, moved 102 barriers by 4 kJ/mol (6%) on average, 13 of them by over 10, and by at most 26. Converging and vibrating the structures again in a triple-zeta basis on every atom moved 21 smaller cases' barriers by 1.2 kJ/mol (1.4%) on average, and by at most 4. The forces leave out the grid's response. Adding it, on a finer grid, moved 34 structures' free energies by 0.3 kJ/mol on average (0.4% of a typical barrier), and by at most 3.", "separate_reactants": {"about": "The zero of every level is the cluster alone at 1 mol/L, and the etchant together with its waters at 1 mol/L, each in the continuum.", "cluster": {"centre": "Si2", "centre's_charge": 0.34, "centre's_neighbours": [{"atoms": "Si2–Br4", "group": "Br, which leaves", "length_ang": 2.293, "bond_order": 0.87, "charge": -0.33, "hydrogen_bonds_accepted": 0}, {"atoms": "Si2–Si1", "group": "SiH₃", "length_ang": 2.345, "bond_order": 0.98, "charge": 0.41, "angle_from_the_leaving_atom": 106}, {"atoms": "Si2–Si3", "group": "SiH₃", "length_ang": 2.346, "bond_order": 0.98, "charge": 0.41, "angle_from_the_leaving_atom": 106}, {"atoms": "Si2–H8", "group": "H", "length_ang": 1.485, "bond_order": 0.94, "charge": -0.11, "angle_from_the_leaving_atom": 105}], "highest_filled_eV": -9.566, "lowest_empty_eV": 0.53}, "etchant_with_its_waters": {"molecules": "HF + 3 H₂O", "highest_filled_eV": -11.694}}, "mechanism": "direct: no adduct of the new group was found to lie on the path", "lowest_path_found": [{"point": "the reactants' complex", "molecules": "Si₃H₇Br + HF + 3 H₂O", "free_energy_at_25_C_kJ_per_mol": {"ωB97M-V": 29.6, "PBE0-D3(BJ)": 32.5, "r²SCAN-D4": 31.4, "LC-ωPBE-D3(BJ)": 31.5, "ωB97M-V in C-PCM": 30.9}, "energy_without_thermal_terms_by_ωB97M-V_kJ_per_mol": -22.2, "centre": "Si2", "centre's_charge": 0.35, "centre's_neighbours": [{"atoms": "Si2–Br4", "group": "Br, which leaves", "length_ang": 2.341, "bond_order": 0.79, "charge": -0.39, "hydrogen_bonds_accepted": 0}, {"atoms": "Si2–Si1", "group": "SiH₃", "length_ang": 2.346, "bond_order": 0.98, "charge": 0.42, "angle_from_the_leaving_atom": 105}, {"atoms": "Si2–Si3", "group": "SiH₃", "length_ang": 2.344, "bond_order": 0.98, "charge": 0.41, "angle_from_the_leaving_atom": 101}, {"atoms": "Si2–H12", "group": "H", "length_ang": 1.478, "bond_order": 0.94, "charge": -0.11, "angle_from_the_leaving_atom": 101}]}, {"point": "saddle 1", "what": "Between the two ends of its descents, Si2–F5 forms, Si2–Br4 breaks, H16 moves from O7 to O6 and H20 moves from F5 to O7.", "unstable_mode_per_cm": "165i", "that_mode_mostly_changes": ["Si2–F5", "O7–H20", "F5–H20"], "free_energy_at_25_C_kJ_per_mol": {"ωB97M-V": 27.0, "PBE0-D3(BJ)": 30.9, "r²SCAN-D4": 27.1, "LC-ωPBE-D3(BJ)": 28.2, "ωB97M-V in C-PCM": 30.1}, "energy_without_thermal_terms_by_ωB97M-V_kJ_per_mol": -18.2, "note": "By ωB97M-V, with the thermal terms, it lies under a neighbouring minimum, and so is no barrier from that side.", "centre": "Si2", "centre's_charge": 0.38, "centre's_neighbours": [{"atoms": "Si2–Br4", "group": "Br, which leaves", "length_ang": 2.403, "bond_order": 0.7, "charge": -0.43, "hydrogen_bonds_accepted": 1}, {"atoms": "Si2–Si1", "group": "SiH₃", "length_ang": 2.344, "bond_order": 0.98, "charge": 0.42, "angle_from_the_leaving_atom": 102}, {"atoms": "Si2–Si3", "group": "SiH₃", "length_ang": 2.34, "bond_order": 0.98, "charge": 0.43, "angle_from_the_leaving_atom": 97}, {"atoms": "Si2–F5", "group": "FH", "length_ang": 2.351, "bond_order": 0.14, "charge": -0.58, "hydrogen_bonds_accepted": 0, "angle_from_the_leaving_atom": 176}, {"atoms": "Si2–H12", "group": "H", "length_ang": 1.475, "bond_order": 0.94, "charge": -0.11, "angle_from_the_leaving_atom": 97}], "other_changing_bonds": [{"atoms": "F5–H20", "length_ang": 1.119, "bond_order": 0.43}, {"atoms": "O7–H20", "length_ang": 1.233, "bond_order": 0.4}], "other_imaginary_modes_counted_as_real_per_cm": ["25i"]}, {"point": "the products' complex", "molecules": "Si₃H₇F + Br⁻ + H₃O⁺ + 2 H₂O", "free_energy_at_25_C_kJ_per_mol": {"ωB97M-V": -17.1, "PBE0-D3(BJ)": -11.1, "r²SCAN-D4": -16.4, "LC-ωPBE-D3(BJ)": -12.2, "ωB97M-V in C-PCM": -10.0}, "energy_without_thermal_terms_by_ωB97M-V_kJ_per_mol": -75.1, "centre": "Si2", "centre's_charge": 0.69, "centre's_neighbours": [{"atoms": "Si2–Br4", "group": "Br, which leaves", "length_ang": 3.213, "bond_order": 0.14, "charge": -0.69, "hydrogen_bonds_accepted": 2}, {"atoms": "Si2–Si1", "group": "SiH₃", "length_ang": 2.35, "bond_order": 0.97, "charge": 0.37}, {"atoms": "Si2–Si3", "group": "SiH₃", "length_ang": 2.35, "bond_order": 0.97, "charge": 0.37}, {"atoms": "Si2–F5", "group": "F", "length_ang": 1.67, "bond_order": 0.54, "charge": -0.62, "hydrogen_bonds_accepted": 0}, {"atoms": "Si2–H12", "group": "H", "length_ang": 1.48, "bond_order": 0.92, "charge": -0.15}]}], "barrier": {"at_25_C_kJ_per_mol": {"ωB97M-V": 29.6, "PBE0-D3(BJ)": 32.5, "r²SCAN-D4": 31.4, "LC-ωPBE-D3(BJ)": 31.5, "ωB97M-V in C-PCM": 30.9}, "range_over_the_methods_kJ_per_mol": 2.9, "that_range_as_percent_of_ωB97M-V's_barrier": 10, "by_ωB97M-V_it_runs": "from the separate reactants to the reactants' complex", "its_parts_by_ωB97M-V_kJ_per_mol": {"energy_in_a_vacuum": -17.5, "the_continuum": -4.8, "zero_point_energy": 6.2, "thermal_enthalpy": 3.7, "minus_T_times_entropy": 42.0}, "the_same_rise_by_the_structures'_B3LYP-D4_kJ_per_mol": 33.6}, "rates": [{"celsius": 25, "barrier_by_ωB97M-V_kJ_per_mol": 29.6, "log10_of_the_rate_per_second_with_1_mol_per_L_of_etchant": {"ωB97M-V": 7.6, "PBE0-D3(BJ)": 7.1, "r²SCAN-D4": 7.3, "LC-ωPBE-D3(BJ)": 7.3, "ωB97M-V in C-PCM": 7.4}}, {"celsius": 80, "barrier_by_ωB97M-V_kJ_per_mol": 38.3, "log10_of_the_rate_per_second_with_1_mol_per_L_of_etchant": {"ωB97M-V": 7.2, "PBE0-D3(BJ)": 6.8, "r²SCAN-D4": 6.9, "LC-ωPBE-D3(BJ)": 6.9, "ωB97M-V in C-PCM": 7.0}}], "net_reaction": {"about": "That bond's reaction with the neutral reagent, between separate molecules in the continuum with no explicit water, each at 1 mol/L but for water, which is pure. Against eight measured equilibria, ωB97M-V's net reactions are 28 kJ/mol (109%) too favourable for the four in which HF replaces a borate's OH, and 6 (47%) off on average for the rest. Against the NBS tables (Wagman et al., J. Phys. Chem. Ref. Data 11, Suppl. 2, 1982), ωB97M-V in SMD hydrates a lone HF 14 kJ/mol (43%) too weakly, and a water 4 kJ/mol (16%) too strongly, which by itself makes the side with HF too high.", "smiles": "F + [SiH3][SiH]([SiH3])Br >> Br + F[SiH]([SiH3])[SiH3]", "free_energy_at_25_C_kJ_per_mol": {"ωB97M-V": -12.7, "PBE0-D3(BJ)": -2.8, "r²SCAN-D4": -14.4, "LC-ωPBE-D3(BJ)": -8.8, "CCSD(T)": -9.2, "ωB97M-V in C-PCM": -16.4}, "energy_without_thermal_terms_by_ωB97M-V_kJ_per_mol": -5.1}, "other_saddles_or_held_points": {"about": "These are the structures' own B3LYP-D4 energies, with no thermal terms, above the reactants' complex. None is on the paths above.", "list": [{"between": ["the reactants' complex", "an adduct"], "is_a_saddle": true, "energy_kJ_per_mol": 4.6, "changing_bonds_ang": ["Si–F 2.49", "F–H 1.18", "O–H 1.17", "O–H 1.02"]}]}, "starts_in_the_search": 10882, "doubts": ["Some of these results are doubtful; see the notes after them."], "series": ["Si–Br, with H or SiH₃ on the centre, in which what changes is the number of SiH₃ groups on the centre", "SiH(SiH₃)₂–Br with each etchant"], "structures_ang": {"the separate cluster": ["Si -1.070 0.109 1.702", "Si 0.748 0.381 0.246", "Si 0.482 -0.657 -1.841", "Br 0.914 2.629 -0.170", "H -1.217 -1.329 2.048", "H -2.302 0.583 1.023", "H -0.848 0.899 2.940", "H 2.032 0.007 0.890", "H 0.410 -2.129 -1.657", "H 1.629 -0.319 -2.721", "H -0.778 -0.173 -2.461"], "the reactants' complex": ["Si -1.672 -2.224 1.009", "Si 0.046 -1.729 -0.510", "Si -0.606 -0.952 -2.624", "Br 0.982 -3.800 -1.071", "F 0.258 1.343 2.740", "O 1.329 2.138 -0.817", "O -0.777 0.712 0.270", "O 2.176 2.389 1.712", "H -1.320 -1.716 2.360", "H -1.891 -3.691 1.089", "H -2.934 -1.579 0.562", "H 1.213 -1.042 0.080", "H -1.414 0.291 -2.549", "H 0.603 -0.700 -3.452", "H -1.415 -2.016 -3.275", "H 1.080 1.810 2.342", "H 0.523 1.635 -0.549", "H 1.861 1.509 -1.329", "H -1.686 1.017 0.123", "H -0.571 0.915 1.208", "H 1.959 2.360 0.736", "H 2.256 3.328 1.943"], "saddle 1": ["Si -1.365 -1.223 -0.580", "Si 0.356 0.244 -1.195", "Si 1.707 -0.312 -3.023", "Br -0.870 2.019 -2.255", "F 1.550 -1.399 -0.011", "O -0.288 0.934 2.821", "O 1.434 -0.954 2.294", "O -2.083 2.003 1.032", "H -1.383 -1.419 0.891", "H -1.127 -2.535 -1.236", "H -2.691 -0.714 -1.014", "H 0.969 1.066 -0.133", "H 2.621 -1.448 -2.745", "H 2.510 0.874 -3.418", "H 0.815 -0.676 -4.156", "H 0.751 -0.226 2.471", "H 0.160 1.716 3.178", "H -0.896 1.280 2.122", "H 1.128 -1.742 2.773", "H 1.494 -1.203 1.089", "H -1.857 2.178 0.101", "H -2.934 1.537 0.995"], "the products' complex": ["Si 1.647 2.035 1.506", "Si 1.533 0.473 -0.246", "Si 2.352 -1.678 0.232", "Br -0.574 -0.658 1.899", "F 2.581 1.072 -1.401", "O -1.637 -2.143 -0.833", "O -2.347 1.485 0.126", "O -2.613 -0.057 -1.843", "H 2.106 1.401 2.767", "H 0.349 2.717 1.741", "H 2.644 3.085 1.144", "H 0.243 0.469 -0.969", "H 3.596 -1.906 -0.561", "H 2.706 -1.820 1.667", "H 1.385 -2.740 -0.144", "H -2.187 -0.952 -1.491", "H -0.870 -2.496 -1.314", "H -1.273 -1.809 0.023", "H -3.190 1.697 0.558", "H -2.531 0.632 -1.053", "H -1.851 0.926 0.772", "H -2.065 0.267 -2.580"]}, "notes_on_the_results": {"doubts": ["The highest point of the climb is the reactants' complex, and no saddle, so the barrier is only a rough one."]}, "run_times": ["search by a learned potential (OrbMol-v2) plus a model of solvation, 4 runs (11 to 22 atoms): 17 to 1,077 s each on 16 vCPUs (AMD EPYC).", "convergence of saddles, with the descents to their ends, by B3LYP-D4 in C-PCM water, in PySCF, 2 runs (22 atoms): 391 to 589 s each on 8 vCPUs (AMD EPYC).", "relaxation of the lowest candidates by B3LYP-D4 in C-PCM water, in PySCF, 3 runs (22 atoms): 316 to 379 s each on 8 vCPUs (AMD EPYC).", "vibrations by B3LYP-D4 in C-PCM water, in PySCF, 3 runs (22 atoms): 406 to 600 s each on 16 vCPUs (AMD EPYC).", "relaxation of the lowest candidates by B3LYP-D4 in C-PCM water, in PySCF, 5 runs (2 to 11 atoms): 12 to 117 s each on 4 vCPUs (AMD EPYC, Intel Xeon).", "vibrations by B3LYP-D4 in C-PCM water, in PySCF, 5 runs (2 to 11 atoms): 7 to 242 s each on 4 vCPUs (AMD EPYC).", "search by a learned potential (OrbMol-v2) plus a model of solvation, 2 runs (2 atoms): 11 to 18 s each on 4 vCPUs (AMD EPYC).", "def2-TZVPD single points in PySCF, in four functionals in SMD water, and in ωB97M-V also in C-PCM and a vacuum, 8 runs (2 to 22 atoms): 11 to 495 s each on 4 vCPUs (AMD EPYC, Intel Xeon)."]}